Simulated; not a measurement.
{"formula": "Cd2Ge2AsP3", "space_group": "C2", "property": "shifts of the vibrations at Γ with pressure", "method": {"name": "harmonic modes at Γ, from force constants by perturbation theory in r²SCAN, in cells with 2% less and more volume, with the shape and atoms relaxed", "program": "The DFT code, with our own scripts for the modes and their slopes", "known_error": "In our tests on 14 insulators without moments, half of 62 measured slopes, all under 10 cm⁻¹ per GPa, were met within 0.4, and nine in ten within 1.1."}, "notes": ["A Grüneisen parameter is −d ln ν/d ln V, and a slope is that times the frequency over the bulk modulus, both at zero pressure and 0 K.", "In our tests, two codes' Grüneisen parameters differed by up to 0.15 for lines above 170 cm⁻¹, and mostly by up to 0.4 for those from 90 to 150, and none under 90 was compared. For a line near 90 cm⁻¹ that pressure softens fast, they were −5.9 and −4.4.", "Polar modes are taken at their transverse frequencies.", "The cell's angles change too, so the axes' changes needn't add up to the volume's."], "structure": {"cell": {"a": 12.357, "b": 5.797, "c": 5.834, "beta": 117.71}, "sites": [["Cd", "4c", 0.1293, 0, 0.8706], ["Ge", "4c", 0.1266, 0.4874, 0.3812], ["As", "2a", 0, 0.7151, 0], ["P", "2b", 0, 0.2738, 0.5], ["P", "4c", 0.2495, 0.2395, 0.2846]], "relaxed_in": "r²SCAN", "starting_structure": "a calculated one from the Open Quantum Materials Database"}, "values": {"highest_mode_slope_cm-1_per_GPa": 8.1, "highest_mode_gruneisen_parameter": 1.52, "least_gruneisen_parameter_of_modes_from_50_cm-1": -1.4, "modes": [{"frequency_cm-1": 59, "symmetry": "B", "allowed_in": "Raman and infrared", "gruneisen_parameter": -1.4, "slope_cm-1_per_GPa": -1.2, "kinetic_energy_and_motion": "Cd 73%"}, {"frequency_cm-1": 61, "symmetry": "A", "allowed_in": "Raman and infrared", "gruneisen_parameter": -1.2, "slope_cm-1_per_GPa": -1.0, "kinetic_energy_and_motion": "Cd 76%"}, {"frequency_cm-1": 82, "symmetry": "A", "allowed_in": "Raman and infrared", "gruneisen_parameter": 0.4, "slope_cm-1_per_GPa": 0.5, "kinetic_energy_and_motion": "Cd 83%"}, {"frequency_cm-1": 84, "symmetry": "B", "allowed_in": "Raman and infrared", "gruneisen_parameter": 0.3, "slope_cm-1_per_GPa": 0.3, "kinetic_energy_and_motion": "Cd 47%, Ge 36%"}, {"frequency_cm-1": 110, "symmetry": "B", "allowed_in": "Raman and infrared", "gruneisen_parameter": 0.3, "slope_cm-1_per_GPa": 0.5, "kinetic_energy_and_motion": "Ge 45%, Cd 29%, As 17%"}, {"frequency_cm-1": 117, "symmetry": "A", "allowed_in": "Raman and infrared", "gruneisen_parameter": 0.4, "slope_cm-1_per_GPa": 0.7, "kinetic_energy_and_motion": "Ge 52%, Cd 32%, P 16%"}, {"frequency_cm-1": 167, "symmetry": "A", "allowed_in": "Raman and infrared", "gruneisen_parameter": 1.1, "slope_cm-1_per_GPa": 2.5, "kinetic_energy_and_motion": "Ge 40%, Cd 36%, As 21%"}, {"frequency_cm-1": 175, "symmetry": "B", "allowed_in": "Raman and infrared", "gruneisen_parameter": 1.21, "slope_cm-1_per_GPa": 3.0, "kinetic_energy_and_motion": "Ge 58%, Cd 30%"}, {"frequency_cm-1": 198, "symmetry": "B", "allowed_in": "Raman and infrared", "gruneisen_parameter": 1.3, "slope_cm-1_per_GPa": 3.7, "kinetic_energy_and_motion": "As 75%, Cd 22%"}, {"frequency_cm-1": 214, "symmetry": "A", "allowed_in": "Raman and infrared", "gruneisen_parameter": 0.81, "slope_cm-1_per_GPa": 2.5, "kinetic_energy_and_motion": "Ge 69%"}, {"frequency_cm-1": 243, "symmetry": "A", "allowed_in": "Raman and infrared", "gruneisen_parameter": 1.29, "slope_cm-1_per_GPa": 4.4, "kinetic_energy_and_motion": "Ge 45%, As 43%; stretches Ge–As"}, {"frequency_cm-1": 254, "symmetry": "B", "allowed_in": "Raman and infrared", "gruneisen_parameter": 1.49, "slope_cm-1_per_GPa": 5.4, "kinetic_energy_and_motion": "As 57%, Ge 33%; stretches Ge–As"}, {"frequency_cm-1": 277, "symmetry": "A", "allowed_in": "Raman and infrared", "gruneisen_parameter": 1.37, "slope_cm-1_per_GPa": 5.4, "kinetic_energy_and_motion": "P 86%"}, {"frequency_cm-1": 285, "symmetry": "B", "allowed_in": "Raman and infrared", "gruneisen_parameter": 1.09, "slope_cm-1_per_GPa": 4.4, "kinetic_energy_and_motion": "P 86%"}, {"frequency_cm-1": 293, "symmetry": "B", "allowed_in": "Raman and infrared", "gruneisen_parameter": 1.17, "slope_cm-1_per_GPa": 4.8, "kinetic_energy_and_motion": "P 92%"}, {"frequency_cm-1": 322, "symmetry": "A", "allowed_in": "Raman and infrared", "gruneisen_parameter": 1.31, "slope_cm-1_per_GPa": 6.0, "kinetic_energy_and_motion": "P 83%"}, {"frequency_cm-1": 339, "symmetry": "B", "allowed_in": "Raman and infrared", "gruneisen_parameter": 1.36, "slope_cm-1_per_GPa": 6.5, "kinetic_energy_and_motion": "P 70%, Ge 28%; stretches Ge–P"}, {"frequency_cm-1": 351, "symmetry": "B", "allowed_in": "Raman and infrared", "gruneisen_parameter": 1.54, "slope_cm-1_per_GPa": 7.6, "kinetic_energy_and_motion": "P 90%; stretches Ge–P"}, {"frequency_cm-1": 354, "symmetry": "A", "allowed_in": "Raman and infrared", "gruneisen_parameter": 1.33, "slope_cm-1_per_GPa": 6.7, "kinetic_energy_and_motion": "P 82%, Ge 16%; stretches Ge–P"}, {"frequency_cm-1": 362, "symmetry": "A", "allowed_in": "Raman and infrared", "gruneisen_parameter": 1.58, "slope_cm-1_per_GPa": 8.1, "kinetic_energy_and_motion": "P 78%, Ge 22%; stretches Ge–P"}, {"frequency_cm-1": 374, "symmetry": "B", "allowed_in": "Raman and infrared", "gruneisen_parameter": 1.52, "slope_cm-1_per_GPa": 8.1, "kinetic_energy_and_motion": "P 79%, Ge 21%; stretches Ge–P"}], "bulk_modulus_GPa": 70, "percent_change_of_axes_for_1_percent_of_volume": {"a": 0.36, "b": 0.31, "c": 0.31}}, "ground_state": {"method": "r²SCAN", "program": "dft", "energy_above_hull_meV_per_atom": 3, "magnetic_order": "none"}, "notes_on_the_results": {"notes": ["A separate calculation of its harmonic spectrum, by frozen waves, found no imaginary mode at its own wavevectors.", "The remaining notes are on the crystal's structure and ground state.", "At its size, the gap in r²SCAN is typically 20 to 40% too narrow, by our tests, and can be under half the real one."]}, "run_times": {"this_property": ["r²SCAN relaxation in a fixed cell, 7 runs (8 atoms, 200 k-points): from 9 s (3 steps) to 23 s (5 steps) on 16 vCPUs, summing to 1.8 min.", "r²SCAN DFPT Γ-point phonons with their ground state, 4 runs (8 atoms): from 32 s (128 k-points) to 2.7 min (560 k-points) on 16 vCPUs, summing to 6.6 min.", "Together these used 2.2 vCPU-hours."]}}